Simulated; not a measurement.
{"formula": "AuGaSe2", "space_group": "I-42m", "property": "phonon spectrum", "method": {"name": "harmonic phonons by finite displacements in r²SCAN+rVV10", "program": "The DFT code for the forces and phonopy 4.13 for the interpolation, with our own scripts for the force constants and sums", "known_error": "In our tests of r²SCAN on insulators without moments, the highest optical frequency at Γ, without any longitudinal shift, was typically 1.3% from the measured one (91 crystals) and the entropy at 298 K 1.2% (62), with nine in ten within about 6 and 4%, but one soft polar mode was 30% too low."}, "notes": ["The force constants are from frozen waves at 4 distinct wavevectors, on a superlattice that is at least 11 Å across.", "The LO–TO splitting is from Born charges and ε∞ found by perturbation theory with r²SCAN.", "The optical frequencies at Γ are without the shift of the longitudinal modes.", "The sums over the modes are given whether or not the crystal survives to each temperature, and leave out anharmonicity and thermal expansion.", "An instability between the calculated wavevectors could be missed, as could a weak one to a uniform strain.", "The Debye temperature is that of a Debye spectrum with the same mean frequency, and can lie far from the usual one, which rests on the sound waves.", "The dispersion's lines are in the reciprocal axes of the conventional cell, and run from Γ up to the wave that doubles the primitive cell. A point with * is interpolated, which is least sure for the lowest branches, and can make a real mode imaginary. At ζ = 0 the longitudinal modes have their shift for that direction.", "Wavevectors q are in the reciprocal axes of the conventional cell.", "The values leave out spin–orbit coupling.", "The remaining notes are on the crystal's structure and ground state.", "The gap in r²SCAN+rVV10 is typically 20 to 30% too narrow, by our tests."], "caution": "Some of these results are doubtful; see the notes after them.", "structure": {"cell": {"a": 5.609, "c": 13.138}, "sites": [["Au", "4e", 0, 0, 0.1064], ["Ga", "4d", 0, 0.5, 0.25], ["Se", "8i", 0.2023, 0.2023, 0.3616]], "relaxed_in": "r²SCAN+rVV10", "starting_structure": "a calculated one from the Open Quantum Materials Database"}, "values": {"has_imaginary_modes": null, "highest_frequency_cm-1": 263, "optical_frequencies_at_gamma_cm-1": [48, 48, 66, 66, 66, 74, 99, 99, 103, 157, 159, 192, 193, 193, 200, 200, 226, 233, 249, 249, 255], "highest_longitudinal_frequency_at_gamma_cm-1": 263, "frequencies_at_zone_boundary_cm-1": {"q = (0, 0, 1)": [5, 5, 47, 47, 51, 56, 67, 67, 73, 99, 99, 101, 155, 160, 191, 193, 193, 201, 201, 225, 235, 250, 250, 263], "q = (1/2, 0, 1/2)": [28, 36, 47, 54, 57, 72, 72, 92, 92, 95, 97, 102, 148, 149, 194, 194, 204, 208, 213, 215, 225, 229, 262, 262], "q = (1/2, 1/2, 0)": [29, 32, 41, 42, 43, 44, 46, 66, 67, 99, 108, 111, 165, 166, 186, 187, 206, 212, 219, 220, 237, 239, 248, 248]}, "dispersion_cm-1": {"(ζ, 0, 0)": {"ζ = 0": [0, 0, 0, 48, 48, 66, 66, 69, 74, 99, 99, 103, 157, 159, 192, 193, 199, 200, 222, 226, 233, 249, 251, 255], "ζ = 1/4*": [10, 35, 36, 52, 56, 63, 66, 78, 81, 99, 100, 103, 153, 154, 191, 194, 203, 204, 219, 223, 224, 241, 257, 259], "ζ = 1/2*": [30, 35, 47, 55, 56, 72, 72, 91, 93, 95, 97, 102, 148, 149, 193, 194, 204, 208, 213, 215, 225, 228, 262, 262], "ζ = 3/4*": [32, 34, 39, 50, 59, 63, 63, 78, 81, 100, 100, 102, 151, 154, 190, 195, 202, 204, 205, 222, 225, 246, 256, 260], "ζ = 1": [5, 5, 47, 47, 51, 56, 67, 67, 73, 99, 99, 101, 155, 160, 191, 193, 193, 201, 201, 225, 235, 250, 250, 263]}, "(ζ, ζ, 0)": {"ζ = 0": [0, 0, 0, 48, 48, 66, 66, 69, 74, 99, 99, 103, 157, 159, 192, 193, 199, 200, 222, 226, 233, 249, 251, 255], "ζ = 1/8*": [8, 14, 35, 48, 53, 61, 66, 75, 80, 97, 102, 103, 155, 156, 191, 194, 199, 203, 220, 223, 230, 249, 250, 258], "ζ = 1/4*": [21, 24, 45, 45, 54, 58, 72, 74, 83, 95, 102, 108, 154, 156, 189, 194, 200, 208, 215, 223, 228, 242, 250, 262], "ζ = 3/8*": [28, 30, 40, 46, 49, 56, 57, 67, 68, 99, 108, 109, 159, 162, 187, 190, 204, 215, 216, 218, 230, 239, 249, 256], "ζ = 1/2": [29, 32, 41, 42, 43, 44, 46, 66, 67, 99, 108, 111, 165, 166, 186, 187, 206, 212, 219, 220, 237, 239, 248, 248]}, "(0, 0, ζ)": {"ζ = 0": [0, 0, 0, 48, 48, 66, 66, 67, 74, 99, 99, 103, 157, 159, 192, 193, 193, 200, 200, 226, 235, 249, 249, 263], "ζ = 1/4*": [2, 2, 16, 48, 48, 66, 66, 67, 74, 99, 99, 103, 157, 159, 192, 193, 193, 200, 200, 226, 235, 249, 249, 263], "ζ = 1/2*": [3, 3, 31, 48, 48, 65, 67, 67, 73, 99, 99, 102, 156, 160, 192, 193, 193, 200, 200, 226, 235, 249, 249, 263], "ζ = 3/4*": [4, 4, 43, 47, 47, 60, 67, 67, 73, 99, 99, 102, 155, 160, 191, 193, 193, 200, 200, 225, 235, 250, 250, 263], "ζ = 1": [5, 5, 47, 47, 51, 56, 67, 67, 73, 99, 99, 101, 155, 160, 191, 193, 193, 201, 201, 225, 235, 250, 250, 263]}}, "density_of_states": {"bin_width_cm-1": 20, "percent_of_modes": [1, 8, 14, 11, 8, 8, 0, 8, 1, 9, 14, 9, 7, 3]}, "mean_frequency_cm-1": 138, "mean_frequency_by_element_cm-1": {"Au": 83, "Ga": 154, "Se": 157}, "debye_temperature_of_the_mean_frequency_K": 264, "widest_gap_cm-1": 36, "branch_groups": [{"branches": 12, "range_cm-1": [0, 112], "kinetic_energy_percent": {"Au": 44, "Se": 36, "Ga": 20}}, {"branches": 2, "range_cm-1": [148, 166], "kinetic_energy_percent": {"Se": 97}}, {"branches": 10, "range_cm-1": [186, 263], "kinetic_energy_percent": {"Se": 57, "Ga": 35}}], "zero_point_energy_meV_per_atom": 25.6, "vibrational_free_energy_meV_per_atom": {"50 K": 24, "100 K": 17, "200 K": -9, "298 K": -46, "600 K": -204, "1000 K": -474}, "vibrational_entropy_J_per_K_mol_atoms": {"50 K": 7.9, "100 K": 17.7, "200 K": 31.8, "298 K": 41.1, "600 K": 58.1, "1000 K": 70.8}, "isochoric_heat_capacity_J_per_K_mol_atoms": {"50 K": 10.5, "100 K": 17.7, "200 K": 22.5, "298 K": 23.8, "600 K": 24.6, "1000 K": 24.8}, "isochoric_specific_heat_at_298_K_J_per_g_K": 0.224, "mean_on_site_force_constant_N_per_m": {"Au": 134, "Ga": 118, "Se": 139}, "rms_displacement_along_one_axis_at_298_K_Å": null, "rms_displacement_along_one_axis_at_0_K_Å": null, "rms_displacement_by_axis_at_298_K_Å": null}, "ground_state": {"method": "r²SCAN+rVV10", "program": "dft", "energy_above_hull_meV_per_atom": 84, "magnetic_order": "none"}, "notes_on_the_results": {"notes": ["The mode of 5 cm⁻¹ at the zone-boundary point q = (0, 0, 1) is within the calculation's noise of zero, and so might be imaginary.", "The zone's boundary is listed only where a wave doubles the cell. The softest mode there has 47% of its kinetic energy on Au, 37% on Se and 16% on Ga, and moves the atoms mostly perpendicular to c.", "A mode at Γ or on the zone's boundary is too soft, beside the calculation's noise, to be sure of its frequency or that it's real, so the displacements are unsettled and may be far off, and the sums at 50 to 200 K are less sure than the rest."]}, "run_times": {"this_property": ["r²SCAN+rVV10 single point (8 atoms, 128 k-points): 34 s on 4 vCPUs (Intel Xeon).", "r²SCAN+rVV10 single point, 32 runs: from 8 s (8 atoms, 128 k-points) to 49 s (16 atoms, 64 k-points) on 16 vCPUs (Intel Xeon), summing to 15 min.", "r²SCAN DFPT permittivity and Born charges with their ground state (8 atoms, 75 k-points, further k-points of its own for the field's response): 2.7 min on 4 vCPUs (Intel Xeon).", "phonopy, phonon spectrum and thermal properties from given force constants (8 atoms): 2 s on 4 vCPUs (Intel Xeon).", "phonopy, phonon density of states from given force constants (8 atoms): 2 s on 4 vCPUs (Intel Xeon).", "phonopy, phonon dispersion from given force constants (8 atoms): 1 s on 4 vCPUs (Intel Xeon).", "Together these used 4.2 vCPU-hours."]}}